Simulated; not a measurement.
{"formula": "Y3PtGe3", "space_group": "C2/m", "property": "orbital make-up of the electronic states", "method": {"name": "r²SCAN, with Löwdin's projections of the states", "program": "our DFT code", "known_error": "In our tests on 61 crystals, our DFT code and VASP agreed within 0.05 eV on a centre and 1 point on a share nine times in ten, but another choice of orbitals often changes a share by 10 to 60% of itself, and typically moves a centre by 0.1 eV, or by 0.3 for an early metal's d and 0.7 for a metal's p."}, "notes": ["Our DFT code projects the states on free atoms' orbitals, made orthogonal by Löwdin's method, and our own script averages over energy, so counts and shares are approximate.", "A shell's centre is the mean energy of the middle 80% of its filled states, over all its element's atoms, and its marks are the means around their 10% and 90% points. Its count includes its share of the bonds, so a formally empty shell has one too.", "Energies are from the Fermi level, and states are counted down to −12 eV, or −17 for Y 4d, Ge 4s and Ge 4p. A shell may have gaps between its marks, so its centre is a mean and needn't be a level. Weight in a distant band can pull a mark far out, and the centre too.", "Densities of states are of both spins, and are converged to about 5%, except beside narrow peaks and in dips. Those at the Fermi level are averaged over about 0.1 eV, so beside a steep edge they take in its tail.", "The rest of the states lies in shells that aren't named, such as most elements' outer s, or in no orbital, as between the atoms. Most metals' empty p shells aren't projected on, so their neighbours' counts and shares take in part of that weight.", "The d shell of Y is wide enough to take in part of the neighbours' states, so its weight in the filled states and at the Fermi level can be too high.", "These states are calculated without spin–orbit coupling, which would split Pt 5d."], "structure": {"cell": {"a": 10.58, "b": 4.307, "c": 14.005, "beta": 110.15}, "sites": [["Y", "4i", 0.0351, 0, 0.3794], ["Y", "4i", 0.101, 0, 0.9239], ["Y", "4i", 0.2445, 0, 0.2279], ["Pt", "4i", 0.2481, 0, 0.6118], ["Ge", "4i", 0.3659, 0, 0.4611], ["Ge", "4i", 0.3775, 0, 0.9245], ["Ge", "4i", 0.4676, 0, 0.7701]], "relaxed_in": "r²SCAN", "starting_structure": "a calculated one from the Alexandria database"}, "values": {"filled_shells": {"Y 4d": {"electrons_per_atom": 2.1, "centre_eV": -2.31, "lower_mark_eV": -7.4, "upper_mark_eV": -0.2}, "Pt 5d": {"electrons_per_atom": 8.9, "centre_eV": -3.82, "lower_mark_eV": -5.2, "upper_mark_eV": -2.0}, "Ge 4s": {"electrons_per_atom": 1.4, "centre_eV": -8.92, "lower_mark_eV": -10.6, "upper_mark_eV": -4.7}, "Ge 4p": {"electrons_per_atom": 3.0, "centre_eV": -2.92, "lower_mark_eV": -6.0, "upper_mark_eV": -0.9}}, "states_at_the_fermi_level_per_eV_per_atom": 0.49, "mean_states_per_eV_per_atom_in_ranges_from_the_fermi_level": {"−1.5 to 0 eV": 0.48, "−0.3 to 0 eV": 0.67, "0 to 0.3 eV": 0.35, "0 to 1.5 eV": 0.41}, "shares_at_the_fermi_level_percent": {"Y 4d": 61, "Ge 4p": 24, "Pt 5d": 7, "Ge 4s": 1, "the rest": 6}, "states_at_the_fermi_level_per_eV_per_atom_of_its_element": {"Y 4d": 0.7, "Pt 5d": 0.25, "Ge 4s": 0.016, "Ge 4p": 0.27}}, "ground_state": {"method": "r²SCAN", "program": "our DFT code", "energy_above_hull_meV_per_atom": 13, "magnetic_order": "none"}, "notes_on_the_results": {"notes": ["Within 1.5 eV of the Fermi level the density of states, per eV and atom and averaged over about 0.1 eV, is highest (0.71) at −0.25 eV. It stays above half of that from −0.68 to +0.18 eV. Within 1.5 eV of the Fermi level it is lowest (0.19) at +1.00 eV."]}, "run_times": {"this_property": ["Our DFT code, r²SCAN single point with density of states (14 atoms, 9×9×9 k-mesh, 17×17×17 k-mesh for the density of states): 4.9 min on 16 vCPUs (AMD EPYC)."]}}